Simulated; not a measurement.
{"material": "Cu(001) on BN(0001) (layered boron nitride structure)", "family": "metal films on covalent crystals", "design": {"metal": "Cu(001)", "substrate": "hBN(0001)"}, "interface": "Cu(001) on BN(0001) (layered boron nitride structure)", "metal_structure": "fcc", "model": "A clean film on a clean face, at 0 K. It is strained to a common cell with at least six of its atoms to a layer, and never to a smaller one or a multiple of that, even where the two lattices match, so it usually meets the face at many different sites. The work of adhesion is the work to part them, or twice the metal's surface energy if that is less. The contact angle follows from it by the Young–Dupré equation.", "method": "r²SCAN+rVV10 with PAW at 450 eV, in the DFT code. The learned potential PET-MAD searched for the face's reconstruction and the film's placing, and DFT relaxed the lowest that it found, with the ceramic's lower half held and the film's outer layers rigid. There is no dipole correction. Each material's crystal and surface energy, and an insulator's band edges, were calculated once beforehand, and aren't among this design's timed runs.", "check_against_measurements": {"summary": "This method failed its check. The work of adhesion was compared with published wetting, mostly read at second hand. Nearly all is of liquid drops, whose works were divided by 0.78, the median ratio of the liquids' measured tensions to the calculated surface energies. On 27 pairs, changes were 0.65 J/m² off, where 0.45 was allowed and predicting none gives 0.61, and the values were 0.7 J/m² too high on average, perhaps because the measured faces were oxidised. Changes of metal on one crystal were 0.44 off, against 0.70, and changes of crystal 0.92, against 0.36. The angle was not scored, and the height and the barrier are unchecked. Only six of the listed crystals were compared, and no film of Sb, Bi or a compound.", "properties": {}}, "work_of_adhesion_J_per_m2": 0.46, "work_to_part_J_per_m2": 0.46, "work_to_part_before_sides_relax_J_per_m2": 0.47, "work_to_part_by_PET_MAD_J_per_m2": 0.16, "given_back_as_sides_relax_J_per_m2": {"film": 0.0, "ceramic": 0.01}, "contact_angle_degrees": 141, "metal_surface_energy_J_per_m2": 2.02, "ceramic_surface_energy_mean_of_both_faces_J_per_m2": 0.2, "first_layer_above_highest_ceramic_atom_angstrom": 3.21, "first_layer_to_nearest_ceramic_atom": {"Cu–B": {"least_angstrom": 3.25, "mean_angstrom": 3.37, "film_atoms": 10, "film_atoms_near_the_least": 10, "near_means_within_angstrom": 0.35}, "Cu–N": {"least_angstrom": 3.21, "mean_angstrom": 3.37, "film_atoms": 10, "film_atoms_near_the_least": 10, "near_means_within_angstrom": 0.35}}, "in_the_top_angstrom_of_a_cell_of_the_bare_face": "1 N and 1 B", "area_angstrom2": 65.0, "film_principal_strains": [0.0671, -0.0395], "angle_as_laid_between_film_shortest_in_plane_bond_and_face_shortest_repeat_degrees": 15.3, "k_mesh": [4, 3, 1], "electron_barrier_with_HSE06_edges_eV": 3.0, "ceramic_HSE06_gap_on_its_mesh_eV": 5.73, "barrier_range_over_the_middle_atoms_eV": 0.09, "barrier_definition": "The bulk's HSE06 conduction edge, lined up on the electrostatic potential at the slab's middle atoms, less the slab's r²SCAN+rVV10 Fermi level. The range is the span of those atoms' line-ups. That span is between single sites of a thin, relaxed slab, and isn't the mean's error. In 173 test designs the innermost atoms alone moved the mean by at most about 0.25 eV.", "bulk_HSE06_and_r2SCAN_edges_seconds_on_16_CPUs": 17, "structure_relaxed_by_PET_MAD": {"cell_angstrom": [[7.502, 0.0, 0.0], [2.5, 8.662, 0.0], [0.0, 0.0, 30.042]], "elements": ["B", "B", "B", "B", "B", "B", "B", "B", "B", "B", "B", "B", "N", "N", "N", "N", "N", "N", "N", "N", "N", "N", "N", "N", "B", "B", "B", "B", "B", "B", "B", "B", "B", "B", "B", "B", "N", "N", "N", "N", "N", "N", "N", "N", "N", "N", "N", "N", "B", "B", "B", "B", "B", "B", "B", "B", "B", "B", "B", "B", "N", "N", "N", "N", "N", "N", "N", "N", "N", "N", "N", "N", "B", "B", "B", "B", "B", "B", "B", "B", "B", "B", "B", "B", "N", "N", "N", "N", "N", "N", "N", "N", "N", "N", "N", "N", "Cu", "Cu", "Cu", "Cu", "Cu", "Cu", "Cu", "Cu", "Cu", "Cu", "Cu", "Cu", "Cu", "Cu", "Cu", "Cu", "Cu", "Cu", "Cu", "Cu", "Cu", "Cu", "Cu", "Cu", "Cu", "Cu", "Cu", "Cu", "Cu", "Cu", "Cu", "Cu", "Cu", "Cu", "Cu", "Cu", "Cu", "Cu", "Cu", "Cu"], "positions_angstrom": [[1.26, 0.726, 5.502], [3.761, 0.726, 5.502], [2.511, 2.892, 5.502], [6.261, 0.726, 5.502], [5.011, 2.892, 5.502], [3.761, 5.057, 5.502], [7.512, 2.892, 5.502], [6.261, 5.057, 5.502], [5.011, 7.223, 5.502], [8.762, 5.057, 5.502], [7.512, 7.223, 5.502], [2.511, 7.223, 5.502], [7.512, 1.448, 5.5], [2.511, 1.448, 5.5], [1.26, 3.614, 5.5], [5.011, 1.448, 5.5], [3.761, 3.614, 5.5], [2.511, 5.779, 5.5], [6.262, 3.614, 5.5], [5.011, 5.779, 5.5], [3.761, 7.944, 5.5], [7.512, 5.779, 5.5], [6.262, 7.944, 5.5], [8.762, 7.944, 5.5], [7.502, 1.444, 8.813], [2.5, 1.444, 8.813], [1.25, 3.609, 8.813], [5.001, 1.444, 8.813], [3.751, 3.609, 8.813], [2.5, 5.775, 8.813], [6.251, 3.609, 8.813], [5.001, 5.775, 8.813], [3.751, 7.94, 8.813], [7.502, 5.775, 8.813], [6.251, 7.94, 8.813], [8.752, 7.94, 8.813], [1.25, 0.722, 8.813], [3.751, 0.722, 8.813], [2.5, 2.887, 8.813], [6.251, 0.722, 8.813], [5.001, 2.887, 8.813], [3.751, 5.053, 8.813], [7.502, 2.887, 8.813], [6.251, 5.053, 8.813], [5.001, 7.218, 8.813], [8.752, 5.053, 8.813], [7.502, 7.218, 8.813], [2.5, 7.218, 8.813], [1.246, 0.727, 12.377], [3.747, 0.727, 12.377], [2.496, 2.893, 12.373], [6.247, 0.727, 12.371], [4.997, 2.893, 12.37], [3.747, 5.058, 12.372], [7.497, 2.893, 12.371], [6.247, 5.058, 12.374], [4.997, 7.224, 12.379], [8.748, 5.058, 12.371], [7.497, 7.224, 12.375], [2.496, 7.224, 12.372], [7.497, 1.449, 12.373], [2.496, 1.449, 12.378], [1.246, 3.614, 12.371], [4.997, 1.449, 12.37], [3.746, 3.614, 12.371], [2.496, 5.78, 12.368], [6.247, 3.614, 12.37], [4.996, 5.78, 12.376], [3.746, 7.946, 12.376], [7.497, 5.78, 12.373], [6.247, 7.946, 12.38], [8.747, 7.946, 12.37], [7.508, 1.452, 16.068], [2.508, 1.454, 16.05], [1.257, 3.619, 16.068], [5.007, 1.453, 16.054], [3.758, 3.619, 16.057], [2.508, 5.783, 16.078], [6.258, 3.619, 16.058], [5.009, 5.785, 16.048], [3.759, 7.949, 16.061], [7.508, 5.785, 16.056], [6.258, 7.951, 16.039], [8.758, 7.949, 16.07], [1.258, 0.731, 16.049], [3.757, 0.733, 16.031], [2.507, 2.898, 16.051], [6.258, 0.731, 16.06], [5.008, 2.897, 16.044], [3.758, 5.063, 16.055], [7.509, 2.896, 16.057], [6.258, 5.063, 16.035], [5.009, 7.228, 16.03], [8.758, 5.063, 16.069], [7.508, 7.229, 16.04], [2.508, 7.228, 16.079], [7.98, 1.916, 19.239], [4.233, 1.914, 19.246], [2.481, 3.636, 19.243], [6.234, 3.656, 19.236], [4.47, 5.38, 19.23], [2.72, 7.113, 19.215], [8.242, 5.374, 19.227], [6.484, 7.104, 19.242], [2.226, 0.173, 19.24], [5.978, 0.185, 19.231], [0.352, 0.176, 20.958], [4.104, 0.179, 20.962], [2.354, 1.909, 20.964], [6.108, 1.914, 20.96], [4.36, 3.65, 20.962], [2.607, 5.383, 20.958], [8.107, 3.647, 20.962], [6.357, 5.377, 20.962], [4.602, 7.105, 20.96], [8.356, 7.11, 20.957], [7.982, 1.913, 22.761], [4.231, 1.913, 22.761], [2.481, 3.645, 22.761], [6.232, 3.645, 22.761], [4.481, 5.378, 22.761], [2.731, 7.11, 22.761], [8.232, 5.378, 22.761], [6.482, 7.11, 22.761], [2.231, 0.18, 22.761], [5.982, 0.18, 22.761], [0.355, 0.18, 24.542], [4.106, 0.18, 24.542], [2.356, 1.913, 24.542], [6.106, 1.913, 24.542], [4.356, 3.645, 24.542], [2.606, 5.378, 24.542], [8.107, 3.645, 24.542], [6.356, 5.378, 24.542], [4.606, 7.11, 24.542], [8.357, 7.11, 24.542]]}, "structure_relaxed_by_DFT": {"cell_angstrom": [[7.502, 0.0, 0.0], [2.5, 8.662, 0.0], [0.0, 0.0, 30.042]], "elements": ["B", "B", "B", "B", "B", "B", "B", "B", "B", "B", "B", "B", "N", "N", "N", "N", "N", "N", "N", "N", "N", "N", "N", "N", "B", "B", "B", "B", "B", "B", "B", "B", "B", "B", "B", "B", "N", "N", "N", "N", "N", "N", "N", "N", "N", "N", "N", "N", "B", "B", "B", "B", "B", "B", "B", "B", "B", "B", "B", "B", "N", "N", "N", "N", "N", "N", "N", "N", "N", "N", "N", "N", "B", "B", "B", "B", "B", "B", "B", "B", "B", "B", "B", "B", "N", "N", "N", "N", "N", "N", "N", "N", "N", "N", "N", "N", "Cu", "Cu", "Cu", "Cu", "Cu", "Cu", "Cu", "Cu", "Cu", "Cu", "Cu", "Cu", "Cu", "Cu", "Cu", "Cu", "Cu", "Cu", "Cu", "Cu", "Cu", "Cu", "Cu", "Cu", "Cu", "Cu", "Cu", "Cu", "Cu", "Cu", "Cu", "Cu", "Cu", "Cu", "Cu", "Cu", "Cu", "Cu", "Cu", "Cu"], "positions_angstrom": [[1.26, 0.726, 5.502], [3.761, 0.726, 5.502], [2.511, 2.892, 5.502], [6.261, 0.726, 5.502], [5.011, 2.892, 5.502], [3.761, 5.057, 5.502], [7.512, 2.892, 5.502], [6.261, 5.057, 5.502], [5.011, 7.223, 5.502], [8.762, 5.057, 5.502], [7.512, 7.223, 5.502], [2.511, 7.223, 5.502], [7.512, 1.448, 5.5], [2.511, 1.448, 5.5], [1.26, 3.614, 5.5], [5.011, 1.448, 5.5], [3.761, 3.614, 5.5], [2.511, 5.779, 5.5], [6.262, 3.614, 5.5], [5.011, 5.779, 5.5], [3.761, 7.944, 5.5], [7.512, 5.779, 5.5], [6.262, 7.944, 5.5], [8.762, 7.944, 5.5], [7.502, 1.444, 8.813], [2.5, 1.444, 8.813], [1.25, 3.609, 8.813], [5.001, 1.444, 8.813], [3.751, 3.609, 8.813], [2.5, 5.775, 8.813], [6.251, 3.609, 8.813], [5.001, 5.775, 8.813], [3.751, 7.94, 8.813], [7.502, 5.775, 8.813], [6.251, 7.94, 8.813], [8.752, 7.94, 8.813], [1.25, 0.722, 8.813], [3.751, 0.722, 8.813], [2.5, 2.887, 8.813], [6.251, 0.722, 8.813], [5.001, 2.887, 8.813], [3.751, 5.053, 8.813], [7.502, 2.887, 8.813], [6.251, 5.053, 8.813], [5.001, 7.218, 8.813], [8.752, 5.053, 8.813], [7.502, 7.218, 8.813], [2.5, 7.218, 8.813], [1.253, 0.727, 12.2], [3.753, 0.726, 12.199], [2.503, 2.892, 12.2], [6.254, 0.727, 12.199], [5.003, 2.892, 12.199], [3.753, 5.058, 12.199], [7.504, 2.892, 12.199], [6.254, 5.058, 12.199], [5.003, 7.223, 12.199], [8.754, 5.058, 12.2], [7.504, 7.223, 12.199], [2.503, 7.223, 12.2], [7.504, 1.448, 12.201], [2.503, 1.448, 12.201], [1.252, 3.614, 12.201], [5.003, 1.448, 12.2], [3.753, 3.614, 12.2], [2.503, 5.78, 12.201], [6.254, 3.614, 12.2], [5.003, 5.779, 12.2], [3.753, 7.945, 12.201], [7.504, 5.779, 12.2], [6.254, 7.945, 12.2], [8.754, 7.945, 12.201], [7.504, 1.45, 15.595], [2.504, 1.451, 15.582], [1.252, 3.616, 15.596], [5.003, 1.451, 15.581], [3.754, 3.616, 15.585], [2.504, 5.781, 15.605], [6.254, 3.616, 15.577], [5.005, 5.782, 15.573], [3.755, 7.947, 15.591], [7.503, 5.782, 15.585], [6.254, 7.948, 15.57], [8.754, 7.946, 15.601], [1.254, 0.729, 15.587], [3.753, 0.73, 15.565], [2.503, 2.896, 15.588], [6.254, 0.728, 15.594], [5.004, 2.894, 15.571], [3.754, 5.06, 15.586], [7.504, 2.893, 15.585], [6.254, 5.059, 15.562], [5.004, 7.226, 15.563], [8.754, 5.06, 15.601], [7.503, 7.225, 15.578], [2.504, 7.225, 15.61], [7.98, 1.915, 18.83], [4.231, 1.911, 18.831], [2.48, 3.637, 18.826], [6.228, 3.644, 18.831], [4.476, 5.374, 18.822], [2.727, 7.112, 18.813], [8.233, 5.372, 18.82], [6.483, 7.11, 18.824], [2.229, 0.181, 18.828], [5.983, 0.187, 18.821], [0.353, 0.177, 20.538], [4.106, 0.178, 20.54], [2.354, 1.911, 20.543], [6.105, 1.911, 20.542], [4.354, 3.646, 20.541], [2.604, 5.379, 20.535], [8.107, 3.647, 20.541], [6.356, 5.379, 20.538], [4.603, 7.108, 20.536], [8.358, 7.11, 20.534], [7.981, 1.912, 22.312], [4.23, 1.912, 22.312], [2.48, 3.644, 22.312], [6.23, 3.644, 22.312], [4.48, 5.377, 22.312], [2.73, 7.109, 22.312], [8.231, 5.377, 22.312], [6.48, 7.109, 22.312], [2.23, 0.18, 22.312], [5.98, 0.18, 22.312], [0.354, 0.18, 24.092], [4.105, 0.18, 24.092], [2.355, 1.912, 24.092], [6.105, 1.912, 24.092], [4.355, 3.644, 24.092], [2.605, 5.377, 24.092], [8.106, 3.644, 24.092], [6.355, 5.377, 24.092], [4.605, 7.109, 24.092], [8.356, 7.109, 24.092]]}, "notes_on_the_results": {"warnings": ["The ceramic's top, from which the height is taken, is at its highest N, and 0.22 Å above the bare face's. Of the atoms in its outer 1 Å, 12 of 12 N have risen by 0.17 to 0.22 Å and 12 of 12 B have risen by 0.18 to 0.22 Å.", "The ceramic itself would cleave for less than the work of adhesion, at 0.40 J/m²."]}, "run_times": ["search of a film's placings with PET-MAD (136 atoms): 130 s on 16 vCPUs (AMD EPYC).", "r²SCAN+rVV10 relaxation of a slab, 5 runs (40 to 136 atoms): 41 to 464 s each on 16 vCPUs (AMD EPYC, Intel Xeon).", "r²SCAN+rVV10 levels of a slab (136 atoms): 87 s on 16 vCPUs (Intel Xeon)."]}